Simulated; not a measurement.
{"formula": "PaCl4F", "space_group": "I4/m", "property": "effective masses", "method": {"name": "r²SCAN+rVV10 without spin–orbit coupling or phonons, as the bare bands' conductivity masses, averaged over each edge's carriers at 300 K", "program": "The DFT code and BoltzTraP2 26.3.1"}, "notes": ["A carrier's mass is the harmonic mean over directions.", "The distance to the next band is the least at one k-point, among the states within 0.1 eV of the edge.", "A density-of-states mass gives the effective density of states at 300 K, and can lie under the conductivity mass where a band isn't parabolic.", "Values are capped at 50 mₑ. A heavier mass is only rough, and the interpolation's noise can make it far too light.", "In reality an actinide's 5f bands are much changed by spin–orbit coupling and by correlation, which are left out, so the figures for any edge that is made of them are only a rough guide.", "Coordinates of k are in the reciprocal axes of the conventional cell.", "The remaining notes are on the crystal's structure and ground state.", "Few compounds of Pa have been made, so a missing competing phase is likelier than usual.", "Where empty 5f levels set the gap, that in r²SCAN+rVV10 can be far narrower than a hybrid functional's, and we haven't tested it against measurement.", "With spin–orbit coupling a gap in r²SCAN+rVV10 is usually too narrow, so it needn't be nearer the real one than the gap without."], "caution": "Some of these results are doubtful; see the notes after them.", "values": {"electron_mass_mₑ": "over 50", "electron_masses_by_direction_mₑ": {"in the ab plane": "over 50", "along c": 45}, "electron_density_of_states_mass_mₑ": 37, "effective_density_of_conduction_states_at_300_K_per_cm3": 5.6e+21, "conduction_bottom_at": "zone-boundary point k = (0.5, 0, 0.5)", "distance_to_the_next_conduction_band_eV": 0.17, "hole_mass_mₑ": 4.9, "hole_masses_by_direction_mₑ": {"in the ab plane": 4.6, "along c": 5.7}, "hole_density_of_states_mass_mₑ": 8.4, "effective_density_of_valence_states_at_300_K_per_cm3": 6.1e+20, "valence_top_at": "near k = (0.03, 0.64, 0)", "distance_to_the_next_valence_band_eV": 0.15}, "structure": {"cell": {"a": 8.584, "c": 4.516}, "sites": [["Pa", "2a", 0, 0, 0], ["Cl", "8h", 0.0797, 0.2799, 0], ["F", "2b", 0, 0, 0.5]], "relaxed_in": "r²SCAN+rVV10", "starting_structure": "a calculated one from the Alexandria database"}, "ground_state": {"method": "r²SCAN+rVV10", "program": "dft", "energy_above_hull_meV_per_atom": 23, "magnetic_order": "none"}, "notes_on_the_results": {"notes": ["Electrons, whose edge lies at the zone-boundary point k = (0.5, 0, 0.5): 1100 mₑ in the ab plane and 44.8 along c, with a harmonic mean of 120. Their density-of-states mass, with all bands and valleys, is 36.8 mₑ. At the edge's own wavevector, the next band lies 0.18 eV higher. Among the states within 0.1 eV of the edge, that vertical distance falls to about 0.17 eV."], "on_the_method": {"known_error": "We have no test on bands as narrow as its electrons' and holes', whose masses depend strongly on the functional, and whose real carriers often hop as small polarons."}}, "run_times": {"this_property": ["r²SCAN+rVV10 single point with band energies, 3 runs (6 atoms, 81 k-points): from 5 s (bands at 1 k-point) to 9 s (bands at 106 k-points) on 4 vCPUs (AMD EPYC), summing to 23 s.", "r²SCAN+rVV10 single point with band energies, 3 runs (6 atoms, 81 k-points): from 5 s (bands at 243 k-points) to 12 s (bands at 320 k-points) on 16 vCPUs, summing to 24 s.", "BoltzTraP2, band interpolation and Boltzmann transport (6 atoms, 8 bands, 359 irreducible k-points): 7 s on 4 vCPUs (AMD EPYC).", "Together these used 8.4 vCPU-minutes."]}}